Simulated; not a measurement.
{"formula": "AgCd2InS4", "space_group": "I-42m", "property": "phonon-limited carrier mobility", "of": {"carriers": "holes"}, "method": {"name": "Iterated Boltzmann equation with all phonons and electron–phonon matrix elements in PBEsol at the structure given, dipoles and quadrupoles included, on bands that our own script fitted to HSE06's, with spin–orbit coupling in the bands but not in the permittivities", "program": "ABINIT 10.8.3, and our DFT code for HSE06's bands", "known_error": "It leaves out defects, dopants and two-phonon scattering, and in our tests on ten mobilities it gave 0.7 to 3.2 times the measured value, and typically 1.7 times."}, "notes": ["The conductivity mass is the harmonic mean over three axes.", "Values without an axis are means over directions.", "The acoustic phonons' share is that of the resistivity's mean over directions, on the coarser mesh of wavevectors.", "The remaining notes are on the crystal's structure and ground state.", "r²SCAN+rVV10 puts Cu's and Ag's filled d levels too high, so such a compound's gap is typically 0.6 to 1.1 eV too narrow, and can close."], "values": {"drift_mobility_300K_cm2_per_V_s": 40, "drift_mobility_by_axis_300K_cm2_per_V_s": {"a": 33, "c": 53}, "weighted_mobility_300K_cm2_per_V_s": 38, "diffusion_coefficient_300K_cm2_per_s": 1.0, "momentum_relaxation_time_300K_fs": 22, "acoustic_branches_share_of_resistance_to_nearest_5_percent": 5, "conductivity_mass_300K_in_electron_masses": 0.96, "conductivity_mass_by_axis_300K_in_electron_masses": {"a": 1.2, "c": 0.72}, "density_of_states_mass_of_all_valleys_300K_in_electron_masses": 0.97, "effective_density_of_states_300K_1e19_per_cm3": 2.4, "modelled_seebeck_coefficient_at_1e18_per_cm3_300K_microvolt_per_K": 470, "modelled_highest_power_factor_300K_microwatt_per_cm_K2": 6.8, "electronic_permittivity": 5.8, "static_permittivity": 9.2, "highest_phonon_energy_meV": 41}, "structure": {"cell": {"a": 5.868, "c": 11.449}, "sites": [["Ag", "2a", 0, 0, 0], ["Cd", "4d", 0, 0.5, 0.25], ["In", "2b", 0, 0, 0.5], ["S", "8i", 0.2444, 0.2444, 0.377]], "relaxed_in": "r²SCAN+rVV10", "starting_structure": "a calculated one from the Alexandria database"}, "ground_state": {"method": "r²SCAN+rVV10", "program": "our DFT code", "energy_above_hull_meV_per_atom": 5, "magnetic_order": "none"}, "notes_on_the_results": {"notes": ["The holes lie in one valley at Γ.", "The permittivities are PBEsol's, with its gap widened by 1.18 eV, as much as HSE06 widens it between PBEsol's edges. 1/ε∞ − 1/ε₀, together with the polar phonons' energy, sets how strongly those of long wavelength scatter. At shorter wavelengths the scattering keeps more of PBEsol's own screening.", "The Seebeck coefficient and the power factor are from a model with these carriers alone, in which the conductivity is a power of the energy, fitted to the Boltzmann equation's solution. The power factor is the highest within the doping that the model covers, at about 5 × 10¹⁹ per cm³. The model leaves out scattering by dopants, screening by their carriers, and phonon drag. In our tests on 19 samples of seven crystals, within the doping that it covers, it gave 0.3 to 1.4 times the measured Seebeck coefficients, and typically 0.8 times. It gave 1.2 to 6 times four measured power factors. With a third as many wavevectors the power factor is 10% higher. On that mesh the mobility changes the other way, so the difference comes from the model's fitted exponent or the density-of-states mass.", "With PBEsol's own bands (conductivity mass 0.96 mₑ) and electronic permittivity (7.2), the mobility would be about 1.3 times as high. With a third as many wavevectors for the carriers, the mobility is 3% lower. That is for the mean. The coarser mesh gives 32 in the basal plane and 51 along c."]}, "run_times": {"this_property": ["ABINIT, PBEsol search for band valleys with its ground state (8 atoms, bands with spin–orbit coupling): 26 min on 32 vCPUs (AMD EPYC).", "ABINIT, PBEsol DFPT electron–phonon coupling with its ground state and iterative Boltzmann mobilities (8 atoms, 3×3×3 q-mesh, k-meshes up to 24×24×24 near the band edge, bands with spin–orbit coupling): 5.5 h on 60 vCPUs (Intel Xeon)."]}}